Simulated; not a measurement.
{"formula": "CuBSe2", "space_group": "I-42d", "property": "large polarons", "method": {"name": "r²SCAN, by Fröhlich's model and Feynman's solution of it, from the band masses, the Born charges and the vibrations at Γ", "program": "dft", "known_error": "In our tests on six simple semiconductors and halides, the electrons' coupling lay within 20% of the value that follows from measurements in five (listed by Devreese, arXiv:cond-mat/0004497) and was half of it in CuCl (whose measured phonon we took from memory), and holes, edges of d or f bands and compounds of Pb, Bi or Po weren't tested."}, "notes": ["Spin–orbit coupling is left out. Where an edge is made of the levels of Se, other than s levels, it can change that carrier's mass severalfold, and the other values change with the mass.", "Masses are in electron masses, at the polar phonons' energy from each band edge, and α is the Fröhlich coupling. The model leaves out short-range forces, which can trap a carrier whatever its α.", "The remaining notes are on the crystal's structure and ground state.", "r²SCAN puts Cu's and Ag's filled d levels too high, so such a compound's gap is typically 0.6 to 1.1 eV too narrow, and can close."], "structure": {"cell": {"a": 5.287, "c": 9.67}, "sites": [["Cu", "4a", 0, 0, 0], ["B", "4b", 0, 0, 0.5], ["Se", "8d", 0.2964, 0.25, 0.125]], "relaxed_in": "r²SCAN", "starting_structure": "a calculated one from the Materials Project"}, "values": {"electron_frohlich_coupling": 0.14, "electron_polaron_binding_meV": 6.9, "electron_polaron_mass_m_e": 0.45, "hole_frohlich_coupling": 0.147, "hole_polaron_binding_meV": 7.1, "hole_polaron_mass_m_e": 0.54, "mean_longitudinal_polar_phonon_meV": 49}, "ground_state": {"method": "r²SCAN", "program": "dft", "energy_above_hull_meV_per_atom": 42, "magnetic_order": "none"}, "notes_on_the_results": {"notes": ["ε∞ is 8.85 and ε₀ is 9.91, and 1/ε∞ − 1/ε₀, as a mean over directions, is 0.0121. The longitudinal polar modes that screen most lie between 20 and 74 meV. One mean stands for them only roughly.", "Electrons, at Γ: the conductivity mass is 0.44, and α uses ⟨√m⟩² = 0.44. Summed over the polar modes, α is 0.14, and with a mean phonon of 49 meV the length √(ħ/2mω) is 13.2 Å. The polaron is bound by 6.9 meV, and its mass is 0.45.", "Holes, at Γ: the conductivity mass is 0.53, and α uses ⟨√m⟩² = 0.49. Summed over the polar modes, α is 0.15, and with a mean phonon of 48 meV the length √(ħ/2mω) is 12.7 Å. The polaron is bound by 7.1 meV, and its mass is 0.54.", "Each band within 0.12 eV of an edge is calculated out to 0.4 Å⁻¹ from it, and interpolated smoothly between the calculated directions. The conductivity mass is from the carriers' mean squared speed in those bands, by Boltzmann's weights. Their kT is set to two fifths of the phonons' energy, so that a parabolic band's current would be carried at that energy.", "For the coupling and the range of masses, a band is taken as a parabola in each direction, which understates α and the polaron's mass where it flattens further out. Where it doesn't reach the phonons' energy, the parabola is fitted where it comes nearest to that, and is rough. In the coupling, a split-off band counts by its Boltzmann factor at 300 K, or is left out if it's over 0.04 eV away and flat in some direction. A polaron's mass is the conductivity mass times the factor that Feynman's whole solution gives for the ellipsoid that best fits its band."]}, "run_times": {"this_property": ["r²SCAN DFPT Γ-point phonons, permittivity and Born charges with their ground state (8 atoms, 5×5×5 k-mesh, 6×6×6 k-mesh for the field's response in a reduced basis): 3.0 min on 16 vCPUs (Intel Xeon).", "r²SCAN single point with band energies, 2 runs (8 atoms, 75 k-points): 8 s (bands at 7 k-points) and 31 s (bands at 49 k-points) on 4 vCPUs (Intel Xeon).", "Together these used 51 vCPU-minutes."]}}